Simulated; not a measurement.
{"formula": "Ca2FeN2", "space_group": "C2/m", "property": "surface energy and band edges", "of": {"face": "(0 0 1)", "termination": "Ca, with N at 0.11 Å beneath it as cut"}, "method": {"name": "r²SCAN on a slab, with HSE06 for the band edges that are marked so", "program": "dft", "known_error": "Magnets with a gap are untested, and on ten faces of other crystals ionisation energies were on average 0.8 eV too low in r²SCAN and 0.4 eV off in HSE06, and up to 1.7 and 1.1 too low."}, "notes": ["The slab was started in the crystal's magnetic order, and no other was tried at the face.", "The band edges are the crystal's own, and leave out the face's states in the gap.", "The moments are sizes, for each element's outermost atoms, however deep those lie. Each is within a sphere whose radius is about 0.4 of its atom's shortest bond, so a change in that bond at the face changes the value by that alone.", "The cut breaks 22.3 Ca–N (2.42 to 2.48 Å) bonds per nm², for the two new faces together.", "The slab's atoms weren't shaken in DFT, so any distortion that orders the orbitals at the face may have been missed. In our tests with a U on six faces whose ions have a choice of orbitals, shaking lowered two surface energies, by 12 and 23%.", "The slab is bare and stoichiometric. A learned potential (PET-OMat) chose its cut and starting positions, from which r²SCAN relaxed it, with its middle held. A reconstruction may have been missed.", "The remaining notes are on the crystal's structure and ground state.", "r²SCAN can choose the wrong magnetic order, or give one to a crystal that really has none."], "caution": "The crystal's structure or ground state is in some doubt; see the notes after the results.", "values": {"surface_energy_J_per_m2": 1.35, "ionisation_energy_eV": 2.34, "electron_affinity_eV": 1.7, "ionisation_energy_hse06_eV": 2.92, "electron_affinity_hse06_eV": 1.5, "gap_at_face_eV": 0.22, "filled_surface_states_above_valence_top_eV": 0.17, "empty_surface_states_below_conduction_bottom_eV": 0.24, "tensile_surface_stress_averaged_over_directions_N_per_m": 1.5, "outer_atoms_move_out_from_slab_middle_A": {"Ca": -0.03}, "moment_within_spheres_of_topmost_atoms_μB": {"Fe": 2.64}, "their_moment_within_spheres_in_the_crystal_μB": {"Fe": 2.59}}, "structure": {"cell": {"a": 10.835, "b": 4.957, "c": 6.778, "beta": 121}, "sites": [["Ca", "4i", 0.0393, 0, 0.2653], ["Ca", "4i", 0.3222, 0, 0.907], ["Fe", "4i", 0.3706, 0, 0.376], ["N", "4i", 0.1876, 0, 0.1117], ["N", "4i", 0.4797, 0, 0.698]], "relaxed_in": "r²SCAN", "starting_structure": "a calculated one from the Materials Project", "slab": {"atoms": 40, "thickness_A": 23.2, "surface_cell": {"a": 4.96, "b": 5.96, "gamma": 114.6}}}, "ground_state": {"method": "r²SCAN", "program": "dft", "energy_above_hull_meV_per_atom": 0, "magnetic_order": "antiferromagnetic"}, "notes_on_the_results": {"notes": ["Another cut of this face gives 1.15 J/m².", "The remaining notes are on the crystal's structure and ground state.", "Without a U, the gap in r²SCAN of a compound with moments on an open d shell can be several times too narrow."]}, "run_times": {"this_property": ["The learned potential PET-OMat, first guess at the structure, which DFT may not use (20 atoms): 9 s on 4 vCPUs (AMD EPYC).", "The learned potential PET-OMat, screening and relaxations of candidate slabs, 5 runs: from 11 s (at most 96 atoms) to 3.5 min (at most 96 atoms, 12 faces) on 16 vCPUs, summing to 8.0 min.", "r²SCAN relaxation in a fixed cell, 8 runs (spin-polarised, cell with vacuum): from 20 s (20 atoms, 25 k-points, 6 steps) to 6.3 min (160 atoms, 6 k-points, 6 steps) on 16 vCPUs (AMD EPYC), summing to 13 min.", "r²SCAN single point, 13 runs (spin-polarised): from 15 s (20 atoms, 36 k-points, cell with vacuum) to 3.5 min (160 atoms, 9 k-points, cell with vacuum) on 16 vCPUs (AMD EPYC), summing to 13 min.", "r²SCAN single point, 2 runs (20 atoms, 16 k-points, spin-polarised, cell with vacuum): 23 to 38 s each on 4 vCPUs (AMD EPYC).", "r²SCAN single point with band energies, 5 runs (spin-polarised): from 14 s (20 atoms, 100 k-points, bands at 1 k-point) to 8.3 min (160 atoms, 9 k-points, bands at 14 k-points, cell with vacuum) on 16 vCPUs, summing to 18 min.", "r²SCAN single point with band energies (20 atoms, 24 k-points, bands at 1 k-point, spin-polarised): 18 s on 4 vCPUs (AMD EPYC).", "HSE06 single point with band energies (20 atoms, 24 k-points, bands at 4 k-points, spin-polarised): 63 s on 16 vCPUs (AMD EPYC).", "HSE06 single point, 3 runs (spin-polarised, cell with vacuum): from 17 min (20 atoms, 16 k-points) to 68 min (40 atoms, 8 k-points) on 16 vCPUs (AMD EPYC), summing to 1.7 h.", "HSE06 single point, out of memory (100 atoms, 4 k-points, spin-polarised, cell with vacuum): 66 s on 16 vCPUs (AMD EPYC).", "Together these used 42 vCPU-hours.", "These runs were for 4 cuts of its faces together."]}}